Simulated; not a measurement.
{"property": "binding of a point defect to a dislocation", "host": "InP", "host_structure": "zinc-blende", "dislocation": "perfect 60° dislocation", "burgers_vector": "1/2⟨110⟩, 4.18 Å long", "line": "⟨110⟩", "glide_plane": "{111}", "core": "P core", "form": "glide set, with a 5/7 ring and a single period (rings as seen along the line)", "defect": "Si in place of In", "series": ["Substitutes for In, and its vacancy, at the perfect 60° dislocation (P core) in InP, by defect", "Si in place of In at the dislocations of InP, by dislocation"], "definition": "The defect's energy in the perfect crystal less that at its best place found at the core, each over the same cell without it, so that a positive value means attraction. The defect is defined by the atoms added and removed, and may take any shape. The main value has the Fermi level 63% of the way up each method's own gap, which is about as near to the middle as the clean cores stay neutral in HSE06, and on each side the charge that HSE06 makes stable there, among those found. The cores' own bands keep their filling.", "cell": "A periodic cell of 576 atoms, 16.7 Å long along the line, has two straight dislocations of opposite sign. Each lies 20 Å from the nearest other, and the cell was strained to cancel its mean stress, except along the line. They were begun undissociated, and the cell is too small for widely split partials. The two cores are chemically unlike, and can carry opposite charges, which shifts each one's electrostatic potential. One dislocation takes the defect.", "method": "Plane-wave PAW DFT in our DFT code, at 0 K, with no vibrations or spin–orbit coupling. Every run has a cutoff of 330 eV (the middle of its fade, and below the program's default for many elements) and Gaussian smearing of 0.01 eV. r²SCAN relaxed the structures, at its own lattice. The values in HSE06 and a dielectric-dependent r²SCAN hybrid (10.3% exact exchange, which is 1/ε∞ in r²SCAN) are single points on those. Each supercell's energy follows our DFT code's search for lower electronic states, magnetic ones included. The reference is a perfect supercell of 576 atoms with the same length along the line. Forces are under 0.02 eV/Å, at the k-point (¼, ¼, ¼). Charged cells have Kumagai and Oba's correction, with r²SCAN's static permittivity (a mean of 12.7), and the two cells are aligned by the potential at the atoms farthest from the cores. A charge counts only where our own test finds its carriers bound to the defect, and not spread through the cell or along a core. A carrier that only a hybrid's own relaxation would trap is missed.", "search": "At the core the learned potential PET-MAD made 57 relaxations, from unlike sites and from random leaps. At each charge of the main search another learned potential relaxed 37 starts. DFT relaxed 15 structures: the lowest of those and some sites picked for their strain or bonding, and at other charges its own lowest and some with a bond opened. The perfect crystal was searched likewise, with 5 in DFT.", "known_errors": "This kind of calculation missed its small check against measurements. In Si, r²SCAN binds neutral O 44% and neutral B 90% more strongly than measured, and neutral Au 53% more weakly, though measurements average over sites. A weaker check of sites, mostly against images of nitride alloys, passed with 9 of 10: in eight cases in GaN, AlN and diamond (four from one experiment) r²SCAN puts the solute on the observed side of the core, as its size alone would, and in GaN it picks the dislocation that gathers more Al, but not the one that gathers more Mg. Binding energies in other hosts, and the charge levels, are unchecked. In 15 repeats, a cell with 1.8 times the atoms changed r²SCAN's binding by 0.025 eV (3%) on average, and by up to 0.08 eV (20%) for a charged dopant in GaAs. In 5, a longer line changed it by 0.016 eV (1%) on average. In 29 random cases, two searches from different seeds, one twice as wide and neither with exchanges of atoms, gave main values within 0.05 eV in 25. For a vacancy and an interstitial in SiC they differed by 0.6 and 0.7 eV (19 and 66%). In 6 cases the energy at some charge differed by over 0.1 eV, so the other charges and the levels are less sure. On 67 bindings in 14 semiconductors, r²SCAN in VASP differed by 0.024 eV (2%) on average, and at most by 0.18 eV (43%), for Cu in InP. That leaves out five in which VASP ended in another spin state, and those in which it gave no value. In 58 tests of r²SCAN, PBEsol and RPBE on small cells, these settings gave forces within 0.5% of those at 600 eV with the default cores.", "doubts": ["A charged defect's binding here includes the electrostatic potential of a charged line, which depends on the distance to the other core, and in a real crystal on its screening."], "charge": {"at_the_core": 1, "in_the_perfect_crystal": 1}, "binding_energy_eV": {"r²SCAN": 0.8, "HSE06": 0.86, "dielectric-dependent r²SCAN hybrid": 0.84}, "agreement": "All find attraction. They span 0.06 eV, or 7% of their mean size.", "by_charge": {"+2": {"r²SCAN at the core": "4 P at 2.24–2.30 Å, 0.9 μB, but not stable while the clean core is neutral, so the core itself may hold these carriers", "r²SCAN in the perfect crystal": "not calculated"}, "+1": {"r²SCAN at the core": "4 P at 2.24–2.30 Å, 0.0 μB", "r²SCAN in the perfect crystal": "4 P at 2.31 Å, 0.0 μB", "binding_eV": {"r²SCAN": 0.8, "HSE06": 0.86}}, "0": {"r²SCAN at the core": "leaves electrons in a band", "r²SCAN in the perfect crystal": "leaves electrons in a band"}, "−1": {"r²SCAN at the core": "leaves electrons in a band", "r²SCAN in the perfect crystal": "3 P at 2.33 Å, 0.0 μB, and metastable, as freeing carriers to a band gains 1.62 eV"}}, "charge_levels": {"about": "Transitions between the charges that count, in eV above the perfect crystal's valence edge, so with no shallow, hydrogen-like ones. HSE06 has only the charges that r²SCAN makes stable in or near its gap, at the core or in the crystal. The core's are given only within the window in which the clean core stays neutral, as judged by the clean array's bands and by opening or forming a bond to trap two carriers, with like trials of one.", "r²SCAN": {"crystal's_gap": 1.03, "in_the_perfect_crystal": "none found", "window": [0.53, 0.89], "at_the_core": "none found", "binding_eV_with_the_Fermi_level_at_the_window's_ends": [0.8, 0.8]}, "HSE06": {"crystal's_gap": 1.36, "in_the_perfect_crystal": "none found", "window": [0.81, 1.2], "at_the_core": "none found", "binding_eV_with_the_Fermi_level_at_the_window's_ends": [0.86, 0.86]}}, "by_place": {"about": "r²SCAN's binding at each unlike place that it relaxed, with the charge +1 there and in the perfect crystal.", "columns": ["x from the core's middle (Å)", "y", "the clean site's volume (% over the crystal's)", "nearest atoms", "binding (eV)"], "rows": [[1.5, -2.5, -6.5, "4 P at 2.24–2.30 Å", 0.8], [-1.6, -2.6, -4.9, "4 P at 2.23–2.35 Å", 0.63], [5.0, -2.4, -2.6, "4 P at 2.25–2.32 Å", 0.35], [-8.4, 11.4, 0.0, "4 P at 2.30–2.31 Å", 0.02, "between the dislocations"], [-1.9, 1.0, -2.5, "4 P at 2.27–2.38 Å", -0.03], [1.4, 4.4, 8.2, "4 P at 2.33–2.42 Å", -0.72]]}, "structures_in_r²SCAN": {"about": "Of the main states. Atoms are given in Å from the guest, with z along the line, and at the core y normal to {111}. The crystal's nearest neighbours are 2.56 Å apart. A Löwdin charge depends on its basis, and suits only a comparison of the two places.", "clean_core": {"period_ang": 4.18, "in_8.35_ang_of_line": {"rings_of_3_4_5_or_7_atoms": {"5": 2, "7": 6}, "atoms_without_their_four_usual_neighbours": {"P bonded to 2 In and 1 P": 2, "P bonded to 3 In and 1 P": 2}}, "shortest_and_longest_bonds_ang": {"In–P": [2.49, 2.72], "P–P": [2.21, 2.21]}, "least_and_greatest_bond_angle_deg": [83, 136]}, "at_the_core": {"ang_from_the_core's_middle": 3.0, "side": "the extra half-plane's (compressed)", "clean_site's_Voronoi_volume_percent_over_the_crystal's": -6.5, "clean_site's_neighbours": {"P": 4}, "electron's_potential_energy_at_the_clean_site_over_the_far_atoms'_eV": 0.39, "nearest_atoms": "4 P at 2.24–2.30 Å", "ang_off_its_site": 0.16, "host_atoms_that_moved_over_0.3_bonds": 0, "Lowdin_charge_e": 0.47, "moment_added_to_the_cell_muB": 0.0, "charge_correction_eV": 0.06, "atoms": ["Si 0.00 0.00 0.00", "P -2.02 -0.90 0.34", "P -0.49 2.23 -0.12", "P 1.10 -0.66 1.89", "P 1.10 -0.73 -1.88", "P -2.42 2.41 -1.22", "In -3.21 0.01 -1.68", "In 3.46 0.23 1.68", "In 1.58 3.43 -1.03", "In -3.15 0.07 2.48", "In -2.13 -3.43 0.22", "In 1.33 -3.23 2.06", "In 0.04 0.15 -4.06", "In 1.34 -3.28 -2.03", "P 2.95 2.70 1.14", "In 0.05 0.15 4.18", "In 3.44 0.23 -2.39", "P -2.20 -0.93 -3.80", "P -2.44 2.51 2.88"]}, "in_the_perfect_crystal": {"nearest_atoms": "4 P at 2.31 Å", "ang_off_its_site": 0.0, "host_atoms_that_moved_over_0.3_bonds": 0, "Lowdin_charge_e": 0.48, "moment_added_to_the_cell_muB": 0.0, "charge_correction_eV": 0.06, "atoms": ["Si 0.00 0.00 0.00", "P -2.17 -0.77 0.00", "P 0.00 2.31 0.00", "P 1.09 -0.77 1.89", "P 1.09 -0.77 -1.89", "In -1.20 3.35 2.09", "In -3.56 0.02 2.09", "In 1.18 -3.39 2.04", "In 3.58 0.02 2.04", "In -3.56 0.02 -2.09", "In 1.18 -3.39 -2.04", "In -1.20 3.35 -2.09", "In 2.41 3.35 0.00", "In 3.58 0.02 -2.04", "In -2.35 -3.39 0.00", "In -0.03 0.02 4.14", "In -0.03 0.02 -4.14"]}}, "run_times": ["r²SCAN relaxation of the host alone in the dipole's cell, with a search for lower electronic states, in our DFT code (576 atoms): 53 s on one H200.", "a search of a defect's sites and shapes, with the learned potential PET-MAD, 2 runs (576 atoms): 173 to 186 s each on 16 vCPUs (AMD EPYC, Intel Xeon).", "r²SCAN relaxation of the defect in the dipole's cell, with a search for lower electronic states, in our DFT code, 15 runs (576 atoms): 50 to 156 s each on one H100.", "relaxations with a learned potential, and not DFT, 7 runs (576 atoms): 5 to 8 s each on one shared H100.", "HSE06 single point of the defect in the dipole's cell, with a search for lower electronic states, in our DFT code, 2 runs (576 atoms): 124 to 178 s each on one H100.", "HSE06 single point of the host alone in the dipole's cell, with a search for lower electronic states, in our DFT code (576 atoms): 116 s on one H100.", "r²SCAN relaxation of carriers that the clean core traps, in the dipole's cell, with a search for lower electronic states, in our DFT code (576 atoms): 379 s on one H200.", "HSE06 single point of carriers that the clean core traps, in the dipole's cell, with a search for lower electronic states, in our DFT code (576 atoms): 240 s on one H200.", "r²SCAN relaxation of carriers that the clean core traps, in the dipole's cell, with a search for lower electronic states, in our DFT code, 7 runs (576 atoms): 55 to 415 s each on one H100.", "r²SCAN relaxation of the host after the guest has left, in the dipole's cell, with a search for lower electronic states, in our DFT code (576 atoms): 72 s on one H100.", "HSE06 single point of carriers that the clean core traps, in the dipole's cell, with a search for lower electronic states, in our DFT code, 2 runs (576 atoms): 127 to 142 s each on one H100.", "dielectric-dependent r²SCAN hybrid single point of the defect in the dipole's cell, with a search for lower electronic states, in our DFT code (576 atoms): 161 s on one H100.", "dielectric-dependent r²SCAN hybrid single point of the host alone in the dipole's cell, with a search for lower electronic states, in our DFT code (576 atoms): 153 s on one H100.", "r²SCAN relaxation of the host alone in the perfect supercell, with a search for lower electronic states, in our DFT code (576 atoms): 46 s on one H100.", "r²SCAN relaxation of the defect in the perfect supercell, with a search for lower electronic states, in our DFT code, 5 runs (576 atoms): 50 to 101 s each on one H100.", "HSE06 single point of the defect in the perfect supercell, with a search for lower electronic states, in our DFT code (576 atoms): 124 s on one H100.", "HSE06 single point of the host alone in the perfect supercell, with a search for lower electronic states, in our DFT code (576 atoms): 111 s on one H200.", "dielectric-dependent r²SCAN hybrid single point of the defect in the perfect supercell, with a search for lower electronic states, in our DFT code (576 atoms): 166 s on one H100.", "dielectric-dependent r²SCAN hybrid single point of the host alone in the perfect supercell, with a search for lower electronic states, in our DFT code (576 atoms): 148 s on one H200."]}